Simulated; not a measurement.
{"formula": "Na2Cr2AsS6", "space_group": "C2/m", "property": "magnetic ground state among collinear orders", "method": {"name": "r²SCAN", "program": "dft", "known_error": "On insulators without a U in our tests, it told rightly whether a magnet has a net moment or is an antiferromagnet in 124 of 135, missed measured ordered moments by 0.4 μB on average, and gave an order to 9 of 22 that really have none. Its competing phases and elements may have used any of our builds. Put on one zero, their energies agreed within 0.13 meV per atom in nine of ten, but about one magnetic run in fifty ended in another state."}, "notes": ["The moments are spins alone, and a site's is that within a sphere whose radius is about 0.4 of its atom's shortest bond.", "A label such as S1 counts that element's sites, in the structure's order."], "caution": "Some of these results are doubtful; see the notes after them.", "values": {"magnetic_order": "ferromagnetic", "kind_of_order_is_decided_in_this_method": false, "net_moment_μB_per_formula_unit": 5.0, "magnetisation_T": 0.27, "site_moments_μB": {"Cr": 2.65, "As": -0.05, "S1": -0.12, "S2": -0.11}, "list_of_orders": [{"order": "parallel spins", "energy_meV_per_magnetic_atom": 0}, {"order": "spins opposed in none of the Cr–Cr pairs at 3.53 Å and half at 6.92 Å", "energy_meV_per_magnetic_atom": 0.2}, {"order": "spins opposed in none of the Cr–Cr pairs at 3.53 Å and all at 6.92 Å", "energy_meV_per_magnetic_atom": 0.5}, {"order": "spins opposed in all of the Cr–Cr pairs at 3.53 Å and all at 6.92 Å", "energy_meV_per_magnetic_atom": 124}]}, "structure": {"cell": {"a": 6.125, "b": 10.652, "c": 6.918, "beta": 106.73}, "sites": [["Na", "4g", 0, 0.1641, 0], ["Cr", "4h", 0, 0.3327, 0.5], ["As", "2c", 0, 0, 0.5], ["S", "4i", 0.2758, 0, 0.3022], ["S", "8j", 0.234, 0.1708, 0.6973]], "relaxed_in": "r²SCAN", "starting_structure": "a calculated one from the Alexandria database"}, "ground_state": {"method": "r²SCAN", "program": "dft", "energy_above_hull_meV_per_atom": 9}, "notes_on_the_results": {"notes": ["By their coarse meshes of k-points, the list's energies can be several meV off.", "The magnetic order is undecided, since the lowest states are too close to rank with confidence. One of them has opposed spins and no net moment, and the values are for another.", "This is the lowest state found from 14 collinear starts. The list's distances and energies, per Cr, are from rougher runs with fewer k-points, on the structure relaxed from parallel spins. With the full k-points, and relaxed only where that promised a gain, the best other state of short period (spins opposed in none of the pairs at 3.53 Å and all at 6.92 Å) lies 0.5 meV per Cr higher. An order that turns over less often, as with two layers up and two down, or unevenly, as with one spin in four, lies closer to parallel spins, at +0.3 meV per Cr with the full k-points, but isn't counted as the best other state. In the rougher runs, an opposed order at +0.5 meV per Cr has a gap in r²SCAN that is 0.12 eV wider than parallel spins'. The list leaves out further states, from +125 up.", "Without a U, the gap in r²SCAN of a compound with moments on an open d shell can be several times too narrow."]}}